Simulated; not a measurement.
{"formula": "Cs3Bi2Br9", "space_group": "P-3m1", "property": "refractive index and optical absorption", "method": {"name": "r²SCAN with spin–orbit coupling, by independent particles, with the shift that would give HSE06's gap without the coupling, and without excitons, local fields or phonons", "program": "dft", "known_error": "In our tests it missed 15 measured gaps of compounds of Tl, Pb or Bi by 0.4 eV on average, mostly too low, and eight refractive indices were 4% too high."}, "notes": ["Each transition is smeared by 0.1 eV, which limits how well an onset is placed.", "The remaining notes are on the crystal's structure and ground state.", "Without spin–orbit coupling, the gap in r²SCAN+rVV10 of a compound of Pb, Bi or Po can be far wider than the real one, as it is in PbTe and Bi₂Te₃.", "With spin–orbit coupling a gap in r²SCAN+rVV10 is usually too narrow, so it needn't be nearer the real one than the gap without."], "values": {"refractive_index_at_long_wavelengths": 2.12, "electronic_permittivity": 4.51, "refractive_index_at_589_nm": 2.37, "refractive_index_at_589_nm_by_polarisation": {"across c": 2.36, "along c": 2.38}, "birefringence_at_long_wavelengths": 0.001, "birefringence_at_589_nm": 0.016, "abbe_number": null, "onset_of_direct_absorption_at_1_per_μm_eV": 2.42, "onset_above_band_gap_eV": 0.16, "onset_of_direct_absorption_at_10_per_μm_eV": 2.62, "direct_absorption_at_589_nm_per_μm": 0, "efficiency_of_an_ideal_solar_cell_0.5_μm_thick_by_direct_absorption_percent": 12.8}, "structure": {"cell": {"a": 7.896, "c": 9.798}, "sites": [["Cs", "1a", 0, 0, 0], ["Cs", "2d", "1/3", "2/3", 0.336], ["Bi", "2d", "1/3", "2/3", 0.8068], ["Br", "3e", 0.5, 0, 0], ["Br", "6i", 0.1638, 0.8362, 0.6593]], "relaxed_in": "r²SCAN+rVV10", "starting_structure": "a measured one from the Crystallography Open Database"}, "measured": ["The measured optical gap is 2.58 eV, from a Tauc plot, at room temperature, by diffuse reflectance, on a powder, taken here to be of the form with space group P-3m1 (Krajewska et al., Chemical Science, 2021).", "Another published value of the optical gap is 2.84 eV, at the exciton peak, at room temperature, by spectroscopic ellipsometry, on a single crystal, taken here to be of the form with space group P-3m1 (Valastro et al., Advanced Optical Materials, 2024).", "A measured optical gap includes the effect of vibrations, which usually narrow it, by as much as 1 eV in the widest gaps. The exciton's binding lowers it too, and only some calculations include that. It can lie above a calculated one where the gap is indirect or forbidden, or where it is read from a Tauc plot, which depends on the kind of transition that is assumed."], "ground_state": {"method": "r²SCAN+rVV10", "program": "dft", "energy_above_hull_meV_per_atom": 0, "magnetic_order": "none"}, "notes_on_the_results": {"notes": ["Every transition is moved up by 0.35 eV, which without the coupling would make the least direct gap 3.15 eV, as in HSE06. The coupling narrows r²SCAN's least direct gap by 0.72 eV, to 2.08 eV, which the shift makes 2.42 eV. It narrows r²SCAN's band gap by 0.86 eV, and the same change turns the 3.13 eV in HSE06 into 2.26 eV.", "All polarisations reach 1 per μm together, at 2.42 eV.", "Up to 9 eV, the mean ε₂, smoothed, has peaks of 3.1 at 3.1 eV, 4.5 at 4.3 eV and 4.2 at 8.3 eV.", "The mean index rises by 0.4236 from 656 to 486 nm, for an Abbe number of 3.2, which doesn't count, since the crystal absorbs at or near those wavelengths.", "Sunlight (AM1.5G) offers 9.5 mA/cm² above the band gap of 2.26 eV, of which a film 500 nm thick on a mirror, with no reflection at its front, absorbs 7.1 by direct transitions. With only the radiative loss of a perfect absorber with that gap, a film's efficiency would be 12.8%.", "Without the coupling, by the same functional and shift, absorption would reach 1 per μm at 3.20 eV, which is 0.07 eV above its band gap of 3.13 eV; the spread between polarisations would be 0.23 eV; the index at 589 nm would be 2.19; the Abbe number would be 10.1; a film's efficiency would be 2.8%."]}, "run_times": {"this_property": ["r²SCAN single point, 2 runs (14 atoms): 8 s (18 k-points) and 23 s (100 k-points) on 4 vCPUs (AMD EPYC).", "r²SCAN single point with band energies (14 atoms, 18 k-points, bands at 45 k-points): 11 s on 16 vCPUs (AMD EPYC).", "r²SCAN single point with band energies (14 atoms, 18 k-points, bands at 15 k-points): 18 s on 4 vCPUs (AMD EPYC).", "HSE06 single point with band energies (14 atoms, 18 k-points, bands at 4 k-points): 28 s on 16 vCPUs (AMD EPYC).", "r²SCAN+SOC single point with band energies (14 atoms, 18 k-points, with a search for the band edges over many further k-points): 15 s on 16 vCPUs (AMD EPYC).", "r²SCAN+SOC single point with independent-particle optics (14 atoms, 4×4×4 k-mesh, 12×12×12 k-mesh for the optics, 178 empty bands): 32 min on 32 vCPUs (AMD EPYC).", "r²SCAN single point with independent-particle optics (14 atoms, 4×4×4 k-mesh, 12×12×12 k-mesh for the optics, 89 empty bands): 2.2 min on 16 vCPUs (AMD EPYC).", "r²SCAN single point with independent-particle optics (14 atoms, 36 k-points, 89 empty bands): 6.0 min on 4 vCPUs (AMD EPYC).", "Together these used 18 vCPU-hours."]}}